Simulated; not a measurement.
{"formula": "Bi4Cu4S9", "space_group": "Pnma", "property": "point defect", "of": {"defect": "interstitial H"}, "method": {"name": "r²SCAN supercell at one k-point, searched from several starting structures in PBEsol, corrected for its size, and set against HSE06's band edges", "program": "VASP 6.6.1, with our DFT code for the band edges and the permittivity, and pydefect 0.10.1 for the correction", "known_error": "Hydrogen's levels were 0.07 eV from measured ones on average in eight semiconductors; formation energies were 0.5 eV off for Schottky and Frenkel pairs, nearly all in halides, and a like calculation of neutral oxygen vacancies was 0.8 eV off."}, "notes": ["Charges from +1 to −1 were calculated, in a supercell of 204 atoms whose images lie 11.6 Å apart. There, at one mean-value k-point, away from Γ, VASP relaxed 13 defect structures with PBEsol, and then, with r²SCAN, the best at each charge that the defect held. A relaxation stops, often at its first step in the second functional, once it is predicted to gain under 4 meV more in the first or 8 meV in the second, and that gain is counted. One that runs out of steps may have up to 50 meV left. The size correction (after Kumagai and Oba) uses a static permittivity of 22 to 103 by axis.", "H₂ is taken as no richer than at 1000 K and 1 bar, and all else is at 0 K. Steam and hydrogen's other gaseous compounds are counted only as solids at 0 K, so in a crystal that hydrogen reduces easily the true formation energy is higher.", "Only its likeliest places were calculated, so a lower one may have been missed. Only the nearest neighbours are listed, so longer bonds may be left out.", "The remaining notes are on the crystal's structure and ground state.", "The ground state's band edges weren't searched for again with spin–orbit coupling, so its gap with that may be too wide. The ground state's two gaps alone don't show whether spin–orbit coupling has inverted the bands.", "r²SCAN puts Cu's and Ag's filled d levels too high, so such a compound's gap is typically 0.6 to 1.1 eV too narrow, and can close.", "With spin–orbit coupling a gap in r²SCAN is usually too narrow, unless the bands are inverted, so it needn't be nearer the real one than the gap without."], "caution": "The crystal's structure or ground state is in some doubt; see the notes after the results.", "values": {"host_band_gap_eV": 1.55, "stable_charges": [1, -1], "transition_levels": [{"charges": "+1/-1", "above_valence_band_eV": 1.32, "below_conduction_band_eV": 0.23}], "formation_energy_with_fermi_level_at_valence_band_top_eV": {"+1": 0.29, "-1": 2.93}, "formation_energy_with_fermi_level_in_mid_gap_eV": 1.06, "growth_for_these_energies": {"favours_the_defect": "most", "chemical_potentials_from_elements_at_0_K_eV": {"H": -0.71}, "in_equilibrium_with": ["H₂ gas at 1000 K and 1 bar"]}}, "structure": {"cell": {"a": 31.896, "b": 3.924, "c": 11.616}, "sites": [["Bi", "4c", 0.0275, 0.25, 0.1302], ["Bi", "4c", 0.2205, 0.25, 0.8524], ["Bi", "4c", 0.3918, 0.25, 0.2644], ["Bi", "4c", 0.4097, 0.25, 0.896], ["Cu", "4c", 0.0153, 0.25, 0.5816], ["Cu", "4c", 0.1362, 0.25, 0.1122], ["Cu", "4c", 0.1947, 0.25, 0.5657], ["Cu", "4c", 0.3053, 0.25, 0.6575], ["S", "4c", 0.0203, 0.25, 0.3691], ["S", "4c", 0.0303, 0.25, 0.8842], ["S", "4c", 0.0857, 0.25, 0.6089], ["S", "4c", 0.1435, 0.25, 0.9195], ["S", "4c", 0.154, 0.25, 0.4027], ["S", "4c", 0.1899, 0.25, 0.2473], ["S", "4c", 0.2628, 0.25, 0.5068], ["S", "4c", 0.3165, 0.25, 0.1733], ["S", "4c", 0.4023, 0.25, 0.6683]], "relaxed_in": "r²SCAN", "starting_structure": "a measured one from the Crystallography Open Database"}, "ground_state": {"method": "r²SCAN", "program": "our DFT code", "energy_above_hull_meV_per_atom": 17, "magnetic_order": "none"}, "notes_on_the_results": {"notes": ["Aligned by the mean electrostatic potential, HSE06's valence-band top lies 0.62 eV below r²SCAN's, and its conduction-band bottom 0.01 eV below r²SCAN's, whose gap is 0.94 eV with the supercell's settings. These values leave out spin–orbit coupling, which narrows the ground state's gap by 0.48 eV. Unless it is said below, a deep level stays put while those edges move, so its depth changes by that edge's shift.", "The level (+1/−1) takes more than one electron at once (negative U), and there the charge 0 lies 0.22 eV higher by a hydrogen-like estimate.", "At a charge of +1, it has 1 S at 1.38 Å, and one Cu atom has moved 0.7 Å away from it. At a charge of −1, it has 2 Bi at 2.08 Å.", "The remaining notes are on the crystal's structure and ground state.", "Learned potentials relaxed some other structures of this formula and put them higher, and DFT didn't calculate them, so one may still be lower."]}, "run_times": {"this_property": ["Our DFT code, r²SCAN single point (68 atoms, 10 k-points): 23 s on 16 vCPUs (AMD EPYC).", "Our DFT code, HSE06 single point with band energies (68 atoms, 6 k-points, bands at 3 k-points): 16 min on 32 vCPUs (Intel Xeon).", "Our DFT code, r²SCAN single point with band energies (68 atoms, 16 k-points, bands at 4 k-points): 26 s on 16 vCPUs (AMD EPYC).", "Our DFT code, r²SCAN DFPT Γ-point phonons, permittivity and Born charges with their ground state (68 atoms, 20 k-points, 88-point k-mesh for the density and further k-points of its own for the field's response): 23 min on 32 vCPUs (AMD EPYC).", "pydefect, finite-size charge corrections, 17 runs: 3 to 8 s each on 4 vCPUs, summing to 79 s.", "Its runs, timed or not, include those on the perfect crystal, and any on an element, but not those behind its hull of competing phases."]}}